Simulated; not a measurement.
{"title": "First ligand exchange, on α-cristobalite SiO₂(101) with 4.9 single silanols per nm²: CrO₂Cl₂ binds at O–H and loses Cl as HCl", "sort": "first ligand exchange", "process": "Steps of this sort occur in a precursor's half-cycle of atomic layer deposition. These molecules and this surface are one of many combinations that were calculated for comparison, and need not be a working process.", "equation": "O–H* + CrO₂Cl₂ → O–CrO₂Cl* + HCl", "notation": "A star marks what is bound to the surface.", "surface": "α-cristobalite SiO₂(101) with 4.9 single silanols per nm²", "molecules": ["CrO₂Cl₂, dichlorodioxochromium", "HCl, hydrogen chloride"], "series": [{"series": "on α-cristobalite SiO₂(101) with 4.9 single silanols per nm²: MO₂Cl₂ binds at O–H and loses Cl as HCl", "what_changes": "the central atom M", "here": "Cr"}], "method": {"slab": "The slab was cut from the bulk crystal, with two sheets of tetrahedra. Its lowest layers are held at the bulk's places, and their cut bonds are capped with H. Its top was annealed with the learned potential PET-MAD-S 1.6, and r²SCAN+rVV10 then chose among several forms. The cell has r²SCAN+rVV10's own lattice constants. For this record DFT relaxed all but the 40 held atoms of the slab's 112 (Si₃₂H₁₆O₆₄), in a periodic cell of 12.86 by 12.86 Å at 99° (1.63 nm²) that is 25 Å high.", "dft": "Plane-wave PAW DFT in our DFT code, with a cutoff of 540 eV (around which the plane waves fade out), the Γ point alone, Gaussian smearing of 0.01 eV and a dipole correction. Each gas is one molecule in a box, at the same cutoff. Structures were converged on r²SCAN+rVV10's own forces, to 0.03 eV/Å unless a doubt says otherwise, by our optimiser, in which a learned potential only chooses the next point. Each energy is then a single point with a search for lower electronic states, magnetic ones included. The values in HSE06-D3(BJ), rev-vdW-DF2, RPBE and ωB97M-V are such single points on r²SCAN+rVV10's structures, and not those methods' own minima or saddles. RPBE has no dispersion term, so can put a state that dispersion binds, as it does a large adsorbed molecule, far too high.", "search": "Paths were searched with the potential PET-MAD (PET-MAD-S 1.6, learned from r²SCAN without spin), with D3(BJ) added. From 16 choices of reacting atoms it relaxed 255 poses with the bonds half made, tried to climb from 33 of them to saddles, and drove the bonds from 20 other starts, and found 49 paths, repeats included. The choices were of these sorts: at an OH bonded to one Si, with that group's own hydrogen; at an OH bonded to one Si, with the proton of a neighbour, an OH bonded to one Si; at an OH bonded to one Si, with that group's own hydrogen, from a start that also touches an OH bonded to one Si. A second learned potential made 176 further searches for saddles and relaxed 200 poses of the adsorbed gas. The path that is given began as the second potential's proposal. 10 of the lowest paths were then tried in DFT. The record gives one that runs downhill from the gas if there is one, and otherwise the lowest, preferring those without side reactions. Each saddle has a negative curvature in DFT, and was followed down on both sides. A lower path, or another reaction altogether, may exist. Any barrier between the gas and the path's start wasn't searched for in DFT.", "clusters": "A value “on a cluster” is the slab's in ωB97M-V, plus the named method's less ωB97M-V's on H8Cl2CrO4Si2, which is cut from each structure around the reacting atoms, with H on its 6 cut bonds. A gas is its own cluster. Those runs are our DFT code's, all-electron and scalar-relativistic, with the functionals in x2c-TZVPPall with added diffuse functions, and with no counterpoise correction. CCSD(T) is on restricted Hartree–Fock orbitals, with a frozen core and frozen natural orbitals, in x2c-TZVPPall, and MP2 adds the step to x2c-QZVPPall with diffuse functions, without extrapolating. Whatever the cluster leaves out, such as most of a molecule's binding by dispersion, stays the hybrid's. As a test of the cut, the change from r²SCAN+rVV10 to ωB97M-V in the barrier differs by 0.04 eV between cluster and slab, or 6% of that value.", "zero_point_terms": "They are harmonic, from the vibrations of 11 atoms at and around the reacting bonds, with all the others held. Each is for r²SCAN+rVV10's own states, and needn't suit a method whose value is between others.", "warnings": "The optimiser's points go through the program's interface for dynamics, which can warn of a trajectory's energy whenever the search jumps to an unrelated structure. A real change of electronic state at a given structure shows against its single point, and is then listed as a doubt."}, "known_errors": ["This sort of step missed our check against measurements. Against 4 measured apparent activation energies, of silanes with silica's OH and of water with Al–CH₃, with zero-point terms added, r²SCAN+rVV10 was off by 0.27 eV on average (31% of their mean size), and too low in 2. On the same structures the error was 0.26 eV (30%) in HSE06-D3(BJ), 0.28 eV (33%) in rev-vdW-DF2, 0.48 eV (56%) in RPBE. Of 5 differences over 0.3 eV between those cases, r²SCAN+rVV10 had the right sign in 3, and was off by 0.45 eV (55%) on average. One reference was measured in supercritical CO₂, and one is our slope through two measured rates. No barrier of a metal precursor, or on a nitride, was checked. As a rough test of energies, one molecule's ligand exchanges in r²SCAN+rVV10 released this share of a whole cycle's measured heat, which includes the film's condensation: 72% for Al₂O₃.", "In 97 random steps of this kind, searched with one potential, a second search with twice the tries found a path more than 0.1 eV lower, or one with no barrier, in 16, where barriers averaged 0.9 eV. Three slower ones hadn't ended, and neither search can find a mechanism that wasn't among its routes.", "On our structures, mostly of non-metals, VASP's single points repeated 133 of r²SCAN+rVV10's barriers to 0.008 eV on average (1% of their mean size), and 159 reaction energies to 0.012 eV (1%). A finer k-mesh moved such values by under 0.01 eV on average (under 1%), and by 0.17 eV at most.", "Energies are electronic ones, extrapolated to no smearing, with no zero-point, thermal or entropy terms and no spin–orbit coupling. They hold for this slab and coverage, and the slab's size wasn't varied for this case."], "reacting_bonds": {"site_and_mechanism": "at an OH bonded to one Si, with that group's own hydrogen, from a start that also touches an OH bonded to one Si (as the search began, since a pair that it drew together doesn't meet on the path)", "bonds_to_form": ["H102–Cl116", "Cr113–O98"], "bonds_to_break": ["O98–H102"], "pairs_that_the_search_drew_together": ["Cr113–O105"], "bonds_free_to_break_or_stay": ["Cr113–Cl116"]}, "outcome": "One saddle was found on the path.", "values": [{"quantity": "barrier", "definition": "The energy of the saddle less that of the adsorbed complex. The path itself starts 0.13 eV above the latter, and no barrier between those two was calculated.", "eV": {"r²SCAN+rVV10": 0.69, "CCSD(T) on a cluster": null, "HSE06-D3(BJ)": 0.71, "rev-vdW-DF2": 0.7, "RPBE": 0.88, "ωB97M-V": 0.78}, "agreement": "The slab's 4 methods with dispersion span 0.09 eV, or 13% of r²SCAN+rVV10's value.", "zero_point_term_to_add_eV": {"r²SCAN+rVV10": -0.05}}, {"quantity": "saddle's energy from the gas", "definition": "The energy of the saddle less that of the reactants apart. It's negative where the saddle lies below the gas's level.", "eV": {"r²SCAN+rVV10": 0.25, "CCSD(T) on a cluster": null, "HSE06-D3(BJ)": 0.21, "rev-vdW-DF2": 0.34, "RPBE": 1.05, "ωB97M-V": 0.37}, "agreement": "The slab's 4 methods with dispersion agree on the sign, and span 0.16 eV, or 64% of r²SCAN+rVV10's value. RPBE, without dispersion, has the same sign as r²SCAN+rVV10.", "zero_point_term_to_add_eV": {"r²SCAN+rVV10": -0.03}}, {"quantity": "reverse barrier", "definition": "The energy of the saddle less that of the path's end.", "eV": {"r²SCAN+rVV10": 0.5, "CCSD(T) on a cluster": null, "HSE06-D3(BJ)": 0.55, "rev-vdW-DF2": 0.49, "RPBE": 0.57, "ωB97M-V": 0.61}, "agreement": "The slab's 4 methods with dispersion span 0.12 eV, or 24% of r²SCAN+rVV10's value.", "zero_point_term_to_add_eV": {"r²SCAN+rVV10": 0.04}}, {"quantity": "largest rise", "definition": "Each method's own largest rise from one state to a later one, between the reactants and the products, among the states that it calculated. In r²SCAN+rVV10 it's from the adsorbed complex to the saddle.", "eV": {"r²SCAN+rVV10": 0.69, "CCSD(T) on a cluster": null, "HSE06-D3(BJ)": 0.71, "rev-vdW-DF2": 0.7, "RPBE": 1.05, "ωB97M-V": 0.78}, "agreement": "The slab's 4 methods with dispersion span 0.09 eV, or 13% of r²SCAN+rVV10's value.", "zero_point_term_to_add_eV": {"r²SCAN+rVV10": -0.05}}, {"quantity": "adsorption energy", "definition": "The energy of the adsorbed complex less that of the reactants apart. It's negative where the gas binds, before it reacts. Only places near the reacting sites were searched.", "eV": {"r²SCAN+rVV10": -0.44, "CCSD(T) on a cluster": null, "HSE06-D3(BJ)": -0.51, "rev-vdW-DF2": -0.36, "RPBE": 0.16, "ωB97M-V": -0.41}, "agreement": "The slab's 4 methods with dispersion agree on the sign, and span 0.15 eV, or 34% of r²SCAN+rVV10's value. RPBE, without dispersion, has the opposite sign to r²SCAN+rVV10.", "zero_point_term_to_add_eV": {"r²SCAN+rVV10": 0.02}}, {"quantity": "reaction energy", "definition": "The energy of the products apart less that of the reactants apart. It's negative where the step releases energy. The surface after was relaxed from this path's end, and may not be in its lowest form.", "eV": {"r²SCAN+rVV10": -0.04, "CCSD(T) on a cluster": null, "HSE06-D3(BJ)": -0.12, "rev-vdW-DF2": 0.02, "RPBE": 0.25, "ωB97M-V": -0.01}, "agreement": "The slab's 4 methods with dispersion lie on both sides of zero, and span 0.14 eV. RPBE, without dispersion, has the opposite sign to r²SCAN+rVV10.", "zero_point_term_to_add_eV": {"r²SCAN+rVV10": -0.12}}, {"quantity": "reaction energy before anything leaves", "definition": "The energy of the path's end less that of the reactants apart.", "eV": {"r²SCAN+rVV10": -0.25, "CCSD(T) on a cluster": null, "HSE06-D3(BJ)": -0.34, "rev-vdW-DF2": -0.15, "RPBE": 0.48, "ωB97M-V": -0.24}, "agreement": "The slab's 4 methods with dispersion agree on the sign, and span 0.19 eV, or 76% of r²SCAN+rVV10's value. RPBE, without dispersion, has the opposite sign to r²SCAN+rVV10.", "zero_point_term_to_add_eV": {"r²SCAN+rVV10": -0.06}}, {"quantity": "desorption energy of what leaves", "definition": "The energy of the products apart less that of the path's end. It includes the surface's relaxation afterwards, and no barrier to it was searched for.", "eV": {"r²SCAN+rVV10": 0.21, "CCSD(T) on a cluster": null, "HSE06-D3(BJ)": 0.22, "rev-vdW-DF2": 0.17, "RPBE": -0.23, "ωB97M-V": 0.23}, "agreement": "The slab's 4 methods with dispersion agree on the sign, and span 0.06 eV, or 29% of r²SCAN+rVV10's value. RPBE, without dispersion, has the opposite sign to r²SCAN+rVV10.", "zero_point_term_to_add_eV": {"r²SCAN+rVV10": -0.06}}], "rate_constants": {"about": "log₁₀ of rates in s⁻¹ over one saddle at one site, by harmonic transition-state theory. Each takes its method's energies, and r²SCAN+rVV10's quantum vibrations of the atoms that the zero-point terms cover, with those under 50 cm⁻¹ raised to that. The spread is that of the methods with dispersion. It isn't the whole error, since tunnelling, other paths, anharmonic motion and the other atoms' entropy are left out. None is given where a barrier is too low for the theory, or from a molecule that the method binds by under 3kT. They haven't been checked against measurements, and aren't rates of growth or etching.", "tables": [{"of": "From the gas over the saddle. It's for a free site and an ideal gas at 1 Torr, and holds while adsorbed molecules mostly desorb again. None is given where they would mostly fill the site.", "rates": [{"celsius": 100, "log10_per_second": {"r²SCAN+rVV10": -3.4, "HSE06-D3(BJ)": -2.8, "rev-vdW-DF2": -4.6, "RPBE": -14.1, "ωB97M-V": -5.0}, "spread_in_decades": 2.2}, {"celsius": 200, "log10_per_second": {"r²SCAN+rVV10": -2.6, "HSE06-D3(BJ)": -2.2, "rev-vdW-DF2": -3.6, "RPBE": -11.1, "ωB97M-V": -3.9}, "spread_in_decades": 1.7}, {"celsius": 300, "log10_per_second": {"r²SCAN+rVV10": -2.1, "HSE06-D3(BJ)": -1.7, "rev-vdW-DF2": -3.0, "RPBE": -9.1, "ωB97M-V": -3.2}, "spread_in_decades": 1.5}, {"celsius": 400, "log10_per_second": {"r²SCAN+rVV10": -1.8, "HSE06-D3(BJ)": -1.4, "rev-vdW-DF2": -2.5, "RPBE": -7.7, "ωB97M-V": -2.7}, "spread_in_decades": 1.3}]}, {"of": "From the adsorbed complex over the saddle. The molecule can desorb instead, so this doesn't rank gases by how readily they react.", "rates": [{"celsius": 100, "log10_per_second": {"r²SCAN+rVV10": 3.0, "HSE06-D3(BJ)": 2.7, "rev-vdW-DF2": 2.9, "RPBE": null, "ωB97M-V": 1.8}, "spread_in_decades": 1.2}, {"celsius": 200, "log10_per_second": {"r²SCAN+rVV10": 4.8, "HSE06-D3(BJ)": 4.6, "rev-vdW-DF2": 4.7, "RPBE": null, "ωB97M-V": 3.8}, "spread_in_decades": 1.0}, {"celsius": 300, "log10_per_second": {"r²SCAN+rVV10": 5.9, "HSE06-D3(BJ)": 5.8, "rev-vdW-DF2": 5.9, "RPBE": null, "ωB97M-V": 5.2}, "spread_in_decades": 0.7}, {"celsius": 400, "log10_per_second": {"r²SCAN+rVV10": 6.8, "HSE06-D3(BJ)": 6.6, "rev-vdW-DF2": 6.7, "RPBE": null, "ωB97M-V": 6.1}, "spread_in_decades": 0.7}]}, {"of": "Backwards from the path's end over the saddle. The molecule can desorb instead, so this doesn't rank gases by how readily they react.", "rates": [{"celsius": 100, "log10_per_second": {"r²SCAN+rVV10": 4.3, "HSE06-D3(BJ)": 3.7, "rev-vdW-DF2": 4.4, "RPBE": null, "ωB97M-V": 2.9}, "spread_in_decades": 1.5}, {"celsius": 200, "log10_per_second": {"r²SCAN+rVV10": 5.8, "HSE06-D3(BJ)": 5.3, "rev-vdW-DF2": null, "RPBE": null, "ωB97M-V": 4.7}}, {"celsius": 300, "log10_per_second": {"r²SCAN+rVV10": 6.7, "HSE06-D3(BJ)": 6.3, "rev-vdW-DF2": null, "RPBE": null, "ωB97M-V": 5.8}}, {"celsius": 400, "log10_per_second": {"r²SCAN+rVV10": null, "HSE06-D3(BJ)": null, "rev-vdW-DF2": null, "RPBE": null, "ωB97M-V": 6.6}}]}]}, "notes": ["A separate search over sites and conformers found no product of this equation alone that lies more than 0.05 eV below this path's.", "CCSD(T) on a cluster gave no energy for the arriving gas, the saddle, the path's end, the adsorbed complex and the surface after the step. Its T₁ diagnostic of 0.035 is too large for one reference to be trusted."], "states": {"about": "All of these are r²SCAN+rVV10's, unless a key names another method. An atom's number is its place in the cell, and a bonded neighbour is any atom within about 1.3 times the sum of the covalent radii, which at a saddle can be a mere contact. Energies count from the surface before the step, with any arriving gas far away. An imaginary wavenumber is from DFT's curvature along a direction that the optimiser's model gave, so its size is a lower limit. Stiff vibrations are the harmonic ones above 1300 cm⁻¹, of the atoms around the reacting bonds alone. A slab's gap and edges are those of the whole thin slab at its k-points, surface states and underside included, so they aren't the material's own. Where a molecule has no bound empty level, its LUMO is a state of its box. The dipole is the whole cell's, and is positive where its positive end is on top.", "in_order": [{"state": "the surface before the step", "is": "a minimum", "lengths_Å": {"O98–H102": 0.97}, "stiff_vibrations_per_cm": [3731, 3804], "bonded_neighbours_Å": {"O98": "H102 0.97, Si74 1.63", "H102": "O98 0.97", "O105": "H109 0.96, Si81 1.63"}, "bader_charges_e": {"O98": -1.46, "H102": 0.62, "O105": -1.45}, "gap_eV": {"r²SCAN+rVV10": 6.72, "HSE06-D3(BJ)": 7.77}, "band_edges_from_the_vacuum_eV": {"r²SCAN+rVV10": {"highest_filled": -8.31, "lowest_empty": -1.59}, "HSE06-D3(BJ)": {"highest_filled": -9.17, "lowest_empty": -1.4}}, "dipole_e_Å": -0.08}, {"state": "the arriving gas", "is": "a molecule of CrO₂Cl₂", "lengths_Å": {"Cr113–Cl116": 2.11}, "bonded_neighbours_Å": {"Cr113": "O114 1.56, O115 1.56, Cl117 2.11, Cl116 2.11", "Cl116": "Cr113 2.11"}, "bader_charges_e": {"Cr113": 2.0, "Cl116": -0.4}, "homo_lumo_gap_eV": {"r²SCAN+rVV10": 2.86, "HSE06-D3(BJ)": 4.0}}, {"state": "the adsorbed complex", "is": "a minimum off the path, the lowest that was found with the gas whole, which may lie at another site", "energy_eV": -0.44, "lengths_Å": {"Cr113–Cl116": 2.1, "O114–H104": 2.03, "Cr113–O98": 3.21}, "stiff_vibrations_per_cm": [3697, 3789], "bonded_neighbours_Å": {"O98": "H102 0.97, Si74 1.63", "H104": "O100 0.96", "Cr113": "O115 1.55, O114 1.57, Cl116 2.10, Cl117 2.11", "O114": "Cr113 1.57", "Cl116": "Cr113 2.10"}, "bader_charges_e": {"O98": -1.46, "H104": 0.63, "Cr113": 2.01, "O114": -0.67, "Cl116": -0.37, "sum over the atoms from the gas": 0.0}, "gap_eV": {"r²SCAN+rVV10": 2.16, "HSE06-D3(BJ)": 3.44}, "dipole_e_Å": 0.0}, {"state": "the path's start", "is": "a minimum", "energy_eV": -0.31, "lengths_Å": {"H102–Cl116": 3.28, "Cr113–O98": 3.34, "O98–H102": 0.96, "Cr113–O105": 6.14, "Cr113–Cl116": 2.12}}, {"state": "the saddle", "is": "a saddle", "energy_eV": 0.25, "lengths_Å": {"H102–Cl116": 1.8, "Cr113–O98": 1.9, "O98–H102": 1.05, "Cr113–O105": 4.75, "Cr113–Cl116": 2.86}, "angles_deg": {"O98–H102–Cl116": 143, "Cr113–Cl116–H102": 53, "H102–O98–Cr113": 98, "Cl116–Cr113–O98": 66}, "imaginary_wavenumber_per_cm": 75, "stiff_vibrations_per_cm": [2360, 3641], "bonded_neighbours_Å": {"O98": "H102 1.05, Si74 1.70, Cr113 1.90", "H102": "O98 1.05", "O105": "H109 0.97, Si81 1.62", "Cr113": "O115 1.55, O114 1.56, O98 1.90, Cl117 2.10", "Cl116": "none"}, "bader_charges_e": {"O98": -1.38, "H102": 0.62, "O105": -1.47, "Cr113": 2.07, "Cl116": -0.65}, "gap_eV": {"r²SCAN+rVV10": 1.99, "HSE06-D3(BJ)": 2.92}, "dipole_e_Å": -0.31}, {"state": "the path's end", "is": "a minimum", "energy_eV": -0.25, "lengths_Å": {"H102–Cl116": 1.3, "Cr113–O98": 1.75, "O98–H102": 2.07, "Cr113–O105": 4.94, "Cr113–Cl116": 3.84}, "stiff_vibrations_per_cm": [2757, 3836], "bonded_neighbours_Å": {"O98": "Si74 1.66, Cr113 1.75", "H102": "Cl116 1.30", "O105": "H109 0.96, Si81 1.63", "Cr113": "O114 1.56, O115 1.56, O98 1.75, Cl117 2.11", "Cl116": "H102 1.30"}, "bader_charges_e": {"O98": -1.31, "H102": 0.35, "O105": -1.45, "Cr113": 2.09, "Cl116": -0.33}, "gap_eV": {"r²SCAN+rVV10": 2.55, "HSE06-D3(BJ)": 3.87}, "dipole_e_Å": -0.13}, {"state": "the surface after the step", "is": "a minimum", "lengths_Å": {"Cr113–O98": 1.71, "Cr113–O105": 3.42}, "stiff_vibrations_per_cm": [3860], "bonded_neighbours_Å": {"O98": "Si74 1.65, Cr113 1.71", "O105": "H109 0.96, Si81 1.63", "Cr113": "O114 1.56, O115 1.58, O98 1.71, Cl117 2.11"}, "bader_charges_e": {"O98": -1.27, "O105": -1.44, "Cr113": 2.11}, "gap_eV": {"r²SCAN+rVV10": 2.35, "HSE06-D3(BJ)": 3.63}, "band_edges_from_the_vacuum_eV": {"r²SCAN+rVV10": {"highest_filled": -8.09, "lowest_empty": -5.74}, "HSE06-D3(BJ)": {"highest_filled": -8.99, "lowest_empty": -5.35}}, "dipole_e_Å": -0.05}, {"state": "the leaving gas", "is": "a molecule of HCl", "lengths_Å": {"H102–Cl116": 1.28}, "stiff_vibrations_per_cm": [2971], "bonded_neighbours_Å": {"H102": "Cl116 1.28", "Cl116": "H102 1.28"}, "bader_charges_e": {"H102": 0.29, "Cl116": -0.29}, "homo_lumo_gap_eV": {"r²SCAN+rVV10": 7.77, "HSE06-D3(BJ)": 8.29}}]}, "structures": {"about": "Positions in Å of the reacting groups and the atoms that hold them, with the vacuum along +z. The slab is periodic in its plane, so two bonded atoms may be printed a cell apart. The minima and saddles are r²SCAN+rVV10's.", "the path's start": "Si74 1.25 10.60 12.35; Si81 5.07 12.26 12.75; O98 1.45 11.31 13.81; H102 2.31 11.19 14.23; O105 4.84 11.50 14.18; H109 5.46 11.71 14.89; Cr113 -0.90 10.13 15.88; O114 -1.26 11.45 15.13; O115 -0.64 9.00 14.85; Cl116 0.84 10.44 17.05; Cl117 -2.50 9.58 17.13", "the saddle": "Si74 1.20 10.53 12.29; Si81 5.12 12.24 12.77; O98 1.27 11.14 13.87; H102 1.97 11.81 14.25; O105 4.92 11.39 14.14; H109 4.42 11.80 14.86; Cr113 0.42 10.70 15.52; O114 -0.58 9.70 14.88; O115 1.32 9.90 16.50; Cl116 2.50 12.66 15.74; Cl117 -0.78 12.10 16.52", "the path's end": "Si74 1.20 10.53 12.37; Si81 5.15 12.25 12.75; O98 1.24 11.05 13.95; H102 2.55 12.23 15.04; O105 4.99 11.38 14.12; H109 5.04 11.84 14.97; Cr113 0.30 10.37 15.27; O114 -0.25 8.97 14.86; O115 1.21 10.24 16.52; Cl116 2.95 13.06 15.94; Cl117 -1.32 11.66 15.71"}, "run_times": ["search for the step's paths with the learned potential PET-MAD and D3(BJ) (117 atoms): 2,929 s on 16 vCPUs (Intel Xeon).", "first guesses at the step's saddles with the learned potential PET-MAD and D3(BJ) (117 atoms): 298 s on 16 vCPUs (Intel Xeon).", "searches for saddles and their ends with a learned potential, and not DFT, 3 runs (117 atoms): 40 to 90 s each on one shared H100.", "turning groups about their bonds, with no energies: 4 s on 4 vCPUs (AMD EPYC).", "relaxations with a learned potential, and not DFT, 2 runs (115 to 117 atoms): 15 to 33 s each on one shared H100.", "checks of the proposed structures with the learned potential PET-MAD and D3(BJ), 2 runs (117 atoms): 35 to 227 s each on 8 vCPUs (AMD EPYC, Intel Xeon).", "r²SCAN+rVV10 relaxation in our DFT code, with the learned potential PET-MAD choosing the steps, 11 runs (112 to 117 atoms): 32 to 207 s each on 16 vCPUs (AMD EPYC, Intel Xeon).", "r²SCAN+rVV10 single point in our DFT code, with a search for lower electronic states, 14 runs (112 to 117 atoms): 43 to 243 s each on 16 vCPUs (AMD EPYC, AMD EPYC 9755, Intel Xeon, Intel Xeon Platinum 8488C).", "r²SCAN+rVV10 relaxation of a molecule in our DFT code, with the learned potential PET-MAD choosing the steps, 2 runs (2 to 5 atoms): 18 to 19 s each on 8 vCPUs (AMD EPYC).", "r²SCAN+rVV10 single point of a molecule in our DFT code, with a search for lower electronic states, 2 runs (2 to 5 atoms): 45 to 65 s each on 8 vCPUs (AMD EPYC 9755).", "r²SCAN+rVV10 search for saddles and their ends in our DFT code, with the learned potential PET-MAD choosing the steps (117 atoms): 2,055 s on 16 vCPUs (Intel Xeon).", "search for the lowest product with the learned potential PET-MAD and D3(BJ) (117 atoms): 489 s on 16 vCPUs (AMD EPYC).", "rev-vdW-DF2 single point of a molecule in our DFT code, with a search for lower electronic states, 2 runs (2 to 5 atoms): 17 to 29 s each on 8 vCPUs (AMD EPYC, AMD EPYC 9755).", "RPBE single point of a molecule in our DFT code, with a search for lower electronic states, 2 runs (2 to 5 atoms): 11 to 15 s each on 8 vCPUs (AMD EPYC 9755).", "HSE06-D3(BJ) single point of a molecule in our DFT code, with a search for lower electronic states, 2 runs (2 to 5 atoms): 21 to 37 s each on 8 vCPUs (AMD EPYC 9755).", "ωB97M-V single point of a molecule in our DFT code, with a search for lower electronic states, 2 runs (2 to 5 atoms): 32 to 47 s each on 8 vCPUs (AMD EPYC).", "rev-vdW-DF2 single point in our DFT code, with a search for lower electronic states (112 atoms): 30 s on 16 vCPUs (AMD EPYC).", "RPBE single point in our DFT code, with a search for lower electronic states (112 atoms): 18 s on 16 vCPUs (AMD EPYC).", "HSE06-D3(BJ) single point in our DFT code, with a search for lower electronic states (112 atoms): 16 s on one H200.", "ωB97M-V single point in our DFT code, with a search for lower electronic states (112 atoms): 26 s on one H200.", "rev-vdW-DF2 single points on 4 structures in our DFT code, with a search for lower electronic states (117 atoms): 548 s on 16 vCPUs (Intel Xeon).", "RPBE single points on 4 structures in our DFT code, with a search for lower electronic states (117 atoms): 130 s on 16 vCPUs (AMD EPYC).", "HSE06-D3(BJ) single points on 4 structures in our DFT code, with a search for lower electronic states (117 atoms): 61 s on one H100.", "ωB97M-V single points on 4 structures in our DFT code, with a search for lower electronic states (117 atoms): 128 s on one H100.", "r²SCAN+rVV10 force constants by finite differences in our DFT code, 5 runs (112 to 117 atoms): 316 to 1,038 s each on 16 vCPUs (AMD EPYC, AMD EPYC 9755).", "r²SCAN+rVV10 force constants by finite differences in our DFT code, 2 runs (2 to 5 atoms): 23 to 119 s each on 8 vCPUs (AMD EPYC, AMD EPYC 9755).", "single points of a molecule or a capped cluster in HSE06-D3(BJ), ωB97M-V, r²SCAN+rVV10, in a triple-zeta basis, in our DFT code, 7 runs (2 to 17 atoms): 3 to 23 s each on 8 vCPUs (AMD EPYC, AMD EPYC 9755, Intel Xeon).", "CCSD(T) of a molecule or a capped cluster in a triple-zeta basis, with MP2 in a quadruple-zeta one, in our DFT code, 2 runs (2 to 12 atoms): 2 to 44 s each on 8 vCPUs (AMD EPYC, AMD EPYC 9755).", "CCSD(T) of a molecule or a capped cluster in a triple-zeta basis, with MP2 in a quadruple-zeta one, in our DFT code, 2 runs (5 to 15 atoms): 107 to 1,188 s each on 16 vCPUs (Intel Xeon).", "CCSD(T) of a molecule or a capped cluster in a triple-zeta basis, with MP2 in a quadruple-zeta one, in our DFT code, 3 runs (17 atoms): 176 to 688 s each on 32 vCPUs (AMD EPYC, Intel Xeon)."]}